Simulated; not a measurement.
{"formula": "Mg6NiCrO8", "space_group": "P4/mmm", "property": "lattice thermal conductivity", "of": {"temperature_K": 300}, "method": {"name": "harmonic phonons by finite displacements in r²SCAN+U", "program": "Our DFT code for the forces and phonopy 4.13 for the interpolation, with our own scripts for the force constants and sums", "known_error": "In our tests of r²SCAN, 11 of 136 crystals with a measured structure had an imaginary mode, and in 7 crystals whose lowest mode was at 20i to 73i cm⁻¹, VASP's lay within 9 cm⁻¹ of it."}, "notes": ["Its magnetic state has less symmetry than its space group, as has any distortion that comes with it, which can split modes, and where it makes two kinds of one named point, the softer is listed.", "The electrons are smeared by 0.15 eV, which weakens any anomaly that comes from the Fermi surface.", "r²SCAN can invent an imaginary mode in a magnetic metal: in our test it gave a stable ferromagnet (hcp Co) a large one, in two programs.", "The k-points can move a metal's low modes far: in our tests a denser mesh raised one by half in one metal, and made a large imaginary one real in another.", "The remaining notes are on the crystal's structure and ground state.", "r²SCAN+U can choose the wrong magnetic order, or give one to a crystal that really has none."], "caution": "Some of these results are doubtful; see the notes after them.", "values": {"conductivity_W_per_m_K": null}, "structure": {"cell": {"a": 4.248, "c": 8.349}, "sites": [["Mg", "1a", 0, 0, 0], ["Mg", "1c", 0.5, 0.5, 0], ["Mg", "4i", 0, 0.5, 0.2523], ["Ni", "1b", 0, 0, 0.5], ["Cr", "1d", 0.5, 0.5, 0.5], ["O", "2e", 0, 0.5, 0.5], ["O", "2f", 0, 0.5, 0], ["O", "2g", 0, 0, 0.246], ["O", "2h", 0.5, 0.5, 0.2528]], "relaxed_in": "r²SCAN+U (U = 2.4 eV on Ni and 1 eV on Cr)", "starting_structure": "a calculated one from the Alexandria database"}, "ground_state": {"method": "r²SCAN+U", "program": "our DFT code", "energy_above_hull_meV_per_atom": 117, "magnetic_order": "ferromagnetic", "kind_of_order_is_decided_in_this_method": false}, "notes_on_the_results": {"notes": ["No conductivity was calculated, since the Boltzmann equation needs every phonon to be real.", "The imaginary modes weren't calculated again with more k-points, although too few can make one where the bands are steep.", "There are imaginary modes at 6 of the 8 wavevectors that were calculated. The lowest calculated mode is 364i cm⁻¹ at X. It has 100% of its kinetic energy on O, and moves the atoms mostly perpendicular to c. O moves furthest. So the crystal, as calculated, would distort at 0 K.", "Its d or f orbitals are ordered, and how its modes split depends on which of their states the search found.", "The remaining notes are on the crystal's structure and ground state.", "The lowest calculated mixture of competing phases rests on the fitted energy of Ni, with which that metal's compounds are usually off by 0.1 eV for each of its atoms, and seldom by over 0.3. Alloys and other metal-rich compounds of Ni are left out in r²SCAN+U, and one of them might lower the mixture.", "The magnetic order is undecided, since the lowest states are too close to rank with confidence.", "The ground state's Fermi level lies about 1.5 eV above a gap of about 0.4 eV, with 1 electron between them for every 16 atoms.", "The crystal comes out as a metal with its U, which suits insulators: a U favours moments, and an order of charges or orbitals that would open a gap can be missed."]}, "run_times": {"this_property": ["Our DFT code, r²SCAN+U single point, 80 runs (spin-polarised): from 17 s (16 atoms, 288 k-points) to 4.2 min (32 atoms, 144 k-points) on 16 vCPUs (Intel Xeon), summing to 2.6 h.", "phonopy, phonon spectrum and thermal properties from given force constants (16 atoms): 2 s on 4 vCPUs (AMD EPYC).", "phonopy, phonon density of states from given force constants (16 atoms): 2 s on 4 vCPUs (AMD EPYC).", "Together these used 41 vCPU-hours."]}}